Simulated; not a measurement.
{"property": "energy of a planar fault", "host": "Zr", "host_structure": "hcp", "fault": "extrinsic stacking fault on (0 0 0 1)", "series": ["The extrinsic stacking fault on (0 0 0 1) in hcp crystals", "Planar faults in hcp Zr"], "definition": "The energy is the excess over the perfect crystal, for each unit of the fault's area.", "method": "r²SCAN, with plane waves and PAW, in a periodic cell of 11 atoms with no vacuum, and one fault in its 28 Å. The stacking defines the structure, so none was searched for. The atoms and the cell relaxed along the normal, keeping the threefold symmetry. The plane waves faded out smoothly about a cutoff of 300 eV, with Gaussian smearing of 0.2 eV, and energies are taken to zero width. It was relaxed on 19×19×2 k-points, and its energy is on 34×34×4. The DFT code's search for lower electronic states ran on each final structure, and included magnetic ones. PBEsol, RPBE and LDA repeated it as single points on r²SCAN's structures, at 300, 300 and 300 eV. The structures were scaled by 0.986 for PBEsol, 1.007 for RPBE and 0.976 for LDA, which brings the pure host to that functional's own volume. There is no spin–orbit coupling, and no vibration or temperature. Neighbours are listed out to 3.89 Å, or to 1.22 times the nearest one's distance if that is more.", "known_errors": "Against measured intrinsic faults in eight fcc metals, three of them from compilations, the median error was 7% (11 mJ/m²) in r²SCAN, 9% in PBEsol and 21% in RPBE. Other stackings weren't checked, nor any hcp metal but Co. Cells half as long again moved 14 faults' energies by 1.2 mJ/m² (0.5%) on average, and at most by 9 (2.5%). A metal's expansion is an estimate, corrected by the finer mesh's stress and a guessed stiffness, and can differ by 0.05 Å from its relaxed structure's.", "fault_energy_mJ_per_m2": {"r2SCAN": 374, "PBEsol": 261, "RPBE": 296, "LDA": 229}, "agreement": "The methods agree on the sign. They span 145, or 50% of their mean size.", "at_the_fault_r2SCAN": {"energy_for_each_cell_of_the_plane_meV": 212.6, "area_of_that_cell_ang2": 9.12, "on_the_coarser_mesh_mJ_per_m2": 373, "expansion_along_the_normal_ang": 0.06, "before_relaxing_mJ_per_m2": 376, "layers_by_cubic_or_hexagonal_stacking": "hhhhccchhhh", "nearest_inequivalent_atoms": [{"element": "Zr", "height_ang": -5.18, "stacking": "hexagonal", "neighbours_ang": "3 Zr at 3.191, 3 Zr at 3.196, 6 Zr at 3.245"}, {"element": "Zr", "height_ang": -2.6, "stacking": "cubic", "neighbours_ang": "3 Zr at 3.191, 3 Zr at 3.201, 6 Zr at 3.245"}, {"element": "Zr", "height_ang": 0.0, "stacking": "cubic", "neighbours_ang": "6 Zr at 3.201, 6 Zr at 3.245"}]}, "perfect_crystal_r2SCAN": {"space_group": "P6_3/mmc (194)", "unstrained_cell_to_which_the_indices_refer": {"a_ang": 3.245, "b_ang": 3.245, "c_ang": 5.155, "alpha": 90.0, "beta": 90.0, "gamma": 120.0}, "bulk_modulus_at_fixed_shape_and_sites_GPa": 95, "atoms": [{"element": "Zr", "neighbours_ang": "6 Zr at 3.186, 6 Zr at 3.245"}]}, "structure_r2SCAN": {"space_group": "P-3m1 (164)", "cell_ang": [[3.245, 0.0, 0.0], [1.622, 2.81, 0.0], [0.0, 0.0, 28.417]], "atoms_ang": ["Zr 0.000 0.000 -0.031", "Zr 3.245 1.873 2.547", "Zr 0.000 0.000 5.119", "Zr 3.245 1.873 7.709", "Zr 0.000 0.000 10.292", "Zr 1.622 0.937 12.888", "Zr 3.245 1.873 15.484", "Zr 0.000 0.000 18.067", "Zr 3.245 1.873 20.657", "Zr 0.000 0.000 23.229", "Zr 3.245 1.873 25.807"]}, "run_times": ["r²SCAN relaxation of the perfect crystal, in the DFT code (2 atoms): 15 s on 8 vCPUs (AMD EPYC).", "r²SCAN relaxation of a fault, with single points of it and of the perfect crystal, in the DFT code (11 atoms): 219 s on 16 vCPUs (AMD EPYC).", "PBEsol search for the perfect crystal's volume, in the DFT code (2 atoms): 27 s on 8 vCPUs (Intel Xeon).", "PBEsol single points on r²SCAN's structures, in the DFT code (11 atoms): 73 s on 16 vCPUs (Intel Xeon 6975P-C).", "RPBE search for the perfect crystal's volume, in the DFT code (2 atoms): 25 s on 8 vCPUs (Intel Xeon).", "RPBE single points on r²SCAN's structures, in the DFT code (11 atoms): 91 s on 16 vCPUs (Intel Xeon 6975P-C).", "LDA search for the perfect crystal's volume, in the DFT code (2 atoms): 25 s on 8 vCPUs (Intel Xeon).", "LDA single points on r²SCAN's structures, in the DFT code (11 atoms): 97 s on 16 vCPUs (Intel Xeon Platinum 8488C)."]}